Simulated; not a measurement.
{"formula": "C28H16N10NiS4", "space_group": "I-4", "property": "magnetic ground state among collinear orders", "method": {"name": "r²SCAN+rVV10", "program": "dft", "known_error": "On insulators without a U in our tests, it told rightly whether a magnet has a net moment or is an antiferromagnet in 124 of 135, missed measured ordered moments by 0.4 μB on average, and gave an order to 9 of 22 that really have none. Its competing phases and elements may have used any of our builds. Put on one zero, their energies agreed within 0.13 meV per atom in nine of ten, but about one magnetic run in fifty ended in another state."}, "notes": ["The moments are spins alone, and a site's is that within a sphere whose radius is about 0.4 of its atom's shortest bond.", "A label such as N1 counts that element's sites, in the structure's order.", "Without a U, the gap in r²SCAN+rVV10 of a compound with moments on an open d shell can be several times too narrow."], "caution": "Some of these results are doubtful; see the notes after them.", "values": {"magnetic_order": "ferromagnetic", "kind_of_order_is_decided_in_this_method": false, "net_moment_μB_per_formula_unit": 2.0, "magnetisation_T": 0.035, "site_moments_μB": {"Ni": 1.57, "N1": 0.05, "N3": 0.04}, "list_of_orders": [{"order": "spins opposed in all of the Ni–Ni pairs at 9.67 Å", "energy_meV_per_magnetic_atom": -0.1}, {"order": "spins opposed in half of the Ni–Ni pairs at 9.67 Å", "energy_meV_per_magnetic_atom": 0.0}, {"order": "parallel spins", "energy_meV_per_magnetic_atom": 0}, {"order": "no moments", "energy_meV_per_magnetic_atom": 1550}]}, "structure": {"cell": {"a": 10.257, "c": 12.779}, "sites": [["Ni", "2a", 0, 0, 0], ["C", "8g", 0.0057, 0.2829, 0.4792], ["C", "8g", 0.0215, 0.2767, 0.5871], ["C", "8g", 0.0765, 0.6804, 0.6551], ["C", "8g", 0.0816, 0.1923, 0.1426], ["C", "8g", 0.1104, 0.6655, 0.4412], ["C", "8g", 0.1231, 0.2896, 0.9906], ["C", "8g", 0.1316, 0.3071, 0.8826], ["N", "4e", 0, 0, 0.1593], ["N", "8g", 0.0414, 0.1001, 0.2123], ["N", "8g", 0.0766, 0.1804, 0.0398], ["H", "8g", 0.0617, 0.6863, 0.7388], ["H", "8g", 0.0805, 0.2466, 0.4268], ["H", "8g", 0.1102, 0.2357, 0.619], ["H", "8g", 0.1011, 0.2295, 0.8305], ["S", "8g", 0.145, 0.339, 0.1877]], "relaxed_in": "r²SCAN+rVV10", "starting_structure": "a measured one from the Crystallography Open Database"}, "ground_state": {"method": "r²SCAN+rVV10", "program": "dft", "energy_above_hull_meV_per_atom": 268}, "notes_on_the_results": {"notes": ["By their coarse meshes of k-points, the list's energies can be several meV off.", "The magnetic order is undecided, since the lowest states are too close to rank with confidence. One of them has opposed spins and no net moment, and the values are for another. The spins lie 9.7 Å or more apart and hardly couple, so they would be paramagnetic at all but the lowest temperatures.", "This is the lowest state found from four collinear starts. The list's distances and energies, per Ni, are from rougher runs with fewer k-points, on the structure relaxed from parallel spins. With the full k-points, and relaxed only where that promised a gain, the best other state lies within 0.1 meV per Ni of it. In the list, the state at +1550 is a metal.", "Removing the spin costs 1.6 eV with no atom moved, so that wasn't relaxed."]}}